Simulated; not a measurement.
{"formula": "Cd3(BO3)2", "space_group": "P-1", "property": "electric field gradients and quadrupole couplings", "method": {"name": "r²SCAN", "program": "dft", "known_error": "In our tests on 74 crystals, 83 quadrupole couplings of various elements lay typically 10% from the measured ones, and within 25% four times in five, though small ones can be far off."}, "notes": ["The gradients are for atoms at rest. Vzz is the tensor's principal value of largest size. A coupling is the size of eQVzz/h, for the isotope's tabulated quadrupole moment Q (Stone, IAEA, INDC(NDS)-0833, 2021). A site's number counts its element's sites in the structure's order.", "The remaining notes are on the crystal's structure and ground state.", "The gap of an oxide of Zn, Cd, In or tetravalent Sn in r²SCAN is often half the real one."], "caution": "Some of these results are doubtful; see the notes after them.", "values": {"sites": {"Cd1": {"Vzz_1e21_V_per_m2": 11.3, "asymmetry": 0.26}, "Cd2": {"Vzz_1e21_V_per_m2": -2.74, "asymmetry": 0.65}, "Cd3": {"Vzz_1e21_V_per_m2": -8.9, "asymmetry": 0.53}, "B1": {"Vzz_1e21_V_per_m2": 2.78, "asymmetry": 0.03, "Vzz_axis": "at 89° to its shortest bond (to O)", "isotope": "11B", "quadrupole_coupling_size_MHz": 2.72, "highest_NQR_line_MHz": 1.36}, "B2": {"Vzz_1e21_V_per_m2": 2.67, "asymmetry": 0.13, "Vzz_axis": "at 90° to its shortest bond (to O)", "isotope": "11B", "quadrupole_coupling_size_MHz": 2.62, "highest_NQR_line_MHz": 1.32}, "O1": {"Vzz_1e21_V_per_m2": -5.31, "asymmetry": 0.6, "isotope": "17O", "quadrupole_coupling_size_MHz": 3.29, "highest_NQR_line_MHz": 0.929}, "O2": {"Vzz_1e21_V_per_m2": 4.47, "asymmetry": 0.95, "isotope": "17O", "quadrupole_coupling_size_MHz": 2.77, "highest_NQR_line_MHz": 0.738}, "O3": {"Vzz_1e21_V_per_m2": -5.31, "asymmetry": 0.78, "isotope": "17O", "quadrupole_coupling_size_MHz": 3.28, "highest_NQR_line_MHz": 0.9}, "O4": {"Vzz_1e21_V_per_m2": -5.76, "asymmetry": 0.49, "isotope": "17O", "quadrupole_coupling_size_MHz": 3.56, "highest_NQR_line_MHz": 1.03}, "O5": {"Vzz_1e21_V_per_m2": -6.09, "asymmetry": 0.8, "isotope": "17O", "quadrupole_coupling_size_MHz": 3.77, "highest_NQR_line_MHz": 1.03}, "O6": {"Vzz_1e21_V_per_m2": -6.46, "asymmetry": 0.57, "isotope": "17O", "quadrupole_coupling_size_MHz": 4.0, "highest_NQR_line_MHz": 1.14}}}, "structure": {"cell": {"a": 6.132, "b": 6.172, "c": 7.45, "alpha": 76.35, "beta": 80.67, "gamma": 82.35}, "sites": [["Cd", "2i", 0.1253, 0.2394, 0.4984], ["Cd", "2i", 0.2292, 0.0644, 0.059], ["Cd", "2i", 0.3678, 0.5565, 0.7944], ["B", "2i", 0.1204, 0.5651, 0.1386], ["B", "2i", 0.4118, 0.832, 0.3728], ["O", "2i", 0.0376, 0.4703, 0.7055], ["O", "2i", 0.1086, 0.756, 0.9967], ["O", "2i", 0.1921, 0.9267, 0.3821], ["O", "2i", 0.2937, 0.4026, 0.1154], ["O", "2i", 0.4775, 0.1733, 0.8036], ["O", "2i", 0.4879, 0.2565, 0.4722]], "relaxed_in": "r²SCAN", "starting_structure": "a calculated one from the Materials Project"}, "ground_state": {"method": "r²SCAN", "program": "dft", "energy_above_hull_meV_per_atom": 0, "magnetic_order": "none"}, "notes_on_the_results": {"notes": ["By Löwdin's projections, B1's p orbital along the axis of Vzz holds 0.56 electrons, and the two across it 0.65 each on average; B2's p orbital along the axis of Vzz holds 0.57 electrons, and the two across it 0.64 each on average. These counts move charge from anions to cations, so they compare only between sites with like neighbours, and to about 0.03 electron. In our tests an imbalance of under 0.2 electron followed the gradient poorly.", "Where the asymmetry is near 1, Vzz's sign and axis say little."]}, "run_times": {"this_property": ["r²SCAN single point with electric field gradients (22 atoms, 144 k-points): 14 s on 16 vCPUs (AMD EPYC).", "r²SCAN single point (22 atoms, 144 k-points): 18 s on 16 vCPUs (AMD EPYC).", "Together these used 8.5 vCPU-minutes."]}}